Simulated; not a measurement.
{"formula": "Ca3NiZn", "space_group": "C2/m", "property": "electric field gradients and quadrupole couplings", "method": {"name": "r²SCAN", "program": "our DFT code", "known_error": "In our tests on 74 crystals, 83 quadrupole couplings of various elements lay typically 10% from the measured ones, and within 25% four times in five, though small ones can be far off."}, "notes": ["The gradients are for atoms at rest. Vzz is the tensor's principal value of largest size. A coupling is the size of eQVzz/h, for the isotope's tabulated quadrupole moment Q (Stone, IAEA, INDC(NDS)-0833, 2021). A site's number counts its element's sites in the structure's order.", "The gradient at Ni is less sure than the known error says. In our repeats of gradients over 0.3 × 10²¹ V/m² that passed our other checks, our DFT code's and VASP's sizes differed by over a quarter at 17 of 48 sites of Ni and 12 of 44 of Ir, against 4% of all others."], "caution": "Some of these results are doubtful; see the notes after them.", "structure": {"cell": {"a": 10.259, "b": 6.441, "c": 8.946, "beta": 116.37}, "sites": [["Ca", "4i", 0.0242, 0, 0.2323], ["Ca", "4i", 0.2914, 0, 0.6722], ["Ca", "4i", 0.3113, 0, 0.1299], ["Ni", "4g", 0, 0.3227, 0], ["Zn", "4h", 0, 0.3077, 0.5]], "relaxed_in": "r²SCAN", "starting_structure": "a calculated one from the Alexandria database"}, "values": {"sites": {"Ca1": {"Vzz_1e21_V_per_m2": 3.9, "asymmetry": 0.07, "isotope": "43Ca", "quadrupole_coupling_size_MHz": 3.85, "highest_NQR_line_MHz": 0.825}, "Ca2": {"Vzz_1e21_V_per_m2": -1.14, "asymmetry": 0.9, "isotope": "43Ca", "quadrupole_coupling_size_MHz": 1.12, "highest_NQR_line_MHz": 0.219}, "Ca3": {"Vzz_1e21_V_per_m2": -0.64, "asymmetry": 0.87, "isotope": "43Ca", "quadrupole_coupling_size_MHz": 0.634, "highest_NQR_line_MHz": 0.125}, "Ni": {"Vzz_1e21_V_per_m2": -1.62, "asymmetry": 0.2, "isotope": "61Ni", "quadrupole_coupling_size_MHz": 6.36, "highest_NQR_line_MHz": 3.2}, "Zn": {"Vzz_1e21_V_per_m2": -1.12, "asymmetry": 0.95, "Vzz_axis": "along b (towards a neighbouring Zn)", "isotope": "67Zn", "quadrupole_coupling_size_MHz": 3.31, "highest_NQR_line_MHz": 0.881}}}, "ground_state": {"method": "r²SCAN", "program": "our DFT code", "energy_above_hull_meV_per_atom": 61, "magnetic_order": "none"}, "notes_on_the_results": {"notes": ["At Ca1, Ca2, Ca3 and Ni, a coarser mesh of k-points may change the gradient by up to a quarter, or by 0.04 × 10²¹ V/m² where it is small.", "Where the asymmetry is near 1, Vzz's sign and axis say little."]}, "run_times": {"this_property": ["Our DFT code, r²SCAN single point with electric field gradients, 2 runs (10 atoms): 25 s (720 k-points) and 43 s (1,568 k-points) on 16 vCPUs (AMD EPYC)."]}}